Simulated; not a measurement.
{"formula": "Cs2KMg2Br7", "space_group": "I4/mmm", "property": "electric field gradients and quadrupole couplings", "method": {"name": "r²SCAN+rVV10", "program": "dft", "known_error": "In our tests on 74 crystals, 83 quadrupole couplings of various elements lay typically 10% from the measured ones, and within 25% four times in five, though small ones can be far off."}, "notes": ["The gradients are for atoms at rest. Vzz is the tensor's principal value of largest size. A coupling is the size of eQVzz/h, for the isotope's tabulated quadrupole moment Q (Stone, IAEA, INDC(NDS)-0833, 2021). A site's number counts its element's sites in the structure's order.", "The remaining notes are on the crystal's structure and ground state.", "The gap of a halide in r²SCAN+rVV10 is typically 25 to 35% too narrow, by our tests."], "structure": {"cell": {"a": 5.316, "c": 27.928}, "sites": [["Cs", "4e", 0, 0, 0.1811], ["K", "2a", 0, 0, 0], ["Mg", "4e", 0, 0, 0.4043], ["Br", "2b", 0, 0, 0.5], ["Br", "4e", 0, 0, 0.31], ["Br", "8g", 0, 0.5, 0.0905]], "relaxed_in": "r²SCAN+rVV10", "starting_structure": "a calculated one from the Alexandria database"}, "values": {"sites": {"Cs": {"Vzz_1e21_V_per_m2": -0.48, "asymmetry": 0.0, "isotope": "133Cs", "quadrupole_coupling_size_MHz": 0.04, "highest_NQR_line_MHz": 0.009}, "K": {"Vzz_1e21_V_per_m2": 0.104, "asymmetry": 0.0, "isotope": "39K", "quadrupole_coupling_size_MHz": 0.151, "highest_NQR_line_MHz": 0.075}, "Mg": {"Vzz_1e21_V_per_m2": -0.4, "asymmetry": 0.0, "isotope": "25Mg", "quadrupole_coupling_size_MHz": 1.92, "highest_NQR_line_MHz": 0.577}, "Br1": {"Vzz_1e21_V_per_m2": 18.6, "asymmetry": 0.0, "Vzz_axis": "along c (towards a neighbouring Mg)", "isotope": "79Br", "quadrupole_coupling_size_MHz": 139, "highest_NQR_line_MHz": 69.5}, "Br2": {"Vzz_1e21_V_per_m2": 10.7, "asymmetry": 0.0, "Vzz_axis": "along c (towards a neighbouring Mg)", "isotope": "79Br", "quadrupole_coupling_size_MHz": 79.6, "highest_NQR_line_MHz": 39.8}, "Br3": {"Vzz_1e21_V_per_m2": 17.6, "asymmetry": 0.08, "Vzz_axis": "at right angles to c (towards a neighbouring Mg)", "isotope": "79Br", "quadrupole_coupling_size_MHz": 131, "highest_NQR_line_MHz": 65.6}}}, "ground_state": {"method": "r²SCAN+rVV10", "program": "dft", "energy_above_hull_meV_per_atom": 45, "magnetic_order": "none"}, "notes_on_the_results": {"notes": ["By Löwdin's projections, Br1's p orbital along the axis of Vzz holds 1.85 electrons, and the two across it 1.95 each on average; Br2's p orbital along the axis of Vzz holds 1.82 electrons, and the two across it 1.86 each on average; Br3's p orbital along the axis of Vzz holds 1.85 electrons, and the two across it 1.91 each on average. These counts move charge from anions to cations, so they compare only between sites with like neighbours, and to about 0.03 electron. In our tests an imbalance of under 0.2 electron followed the gradient poorly."]}, "run_times": {"this_property": ["r²SCAN+rVV10 single point with electric field gradients (12 atoms, 100 k-points): 25 s on 4 vCPUs (Intel Xeon).", "r²SCAN+rVV10 single point (12 atoms, 100 k-points): 27 s on 4 vCPUs (Intel Xeon).", "Together these used 3.5 vCPU-minutes."]}}